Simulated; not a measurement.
{"formula": "SrAgIn3", "space_group": "Cmcm", "property": "optical response and colour of a metal", "method": {"name": "r²SCAN", "program": "dft", "known_error": "In our tests on 21 metals, its reflectance near 633 nm missed the measured one by 4 percentage points in the median, but by 19 to 28 in copper, TiN and AuAl₂, and in an earlier test by 38 in VN."}, "notes": ["The spectrum is that of independent particles, without local fields or spin–orbit coupling. The free electrons' damping isn't calculated, but taken as 0.1 eV. The transitions between bands are smeared by 0.1 eV, and their lifetimes, which would smooth peaks and dips, are left out.", "A reflectance is a flat surface's at normal incidence, and the colour is that of its mirror reflection in daylight. They and ε are means over polarisations. The film is free-standing and has that mean ε, and the sunlight is AM1.5G. The sphere is far smaller than the wavelength, and a value for a range is a mean over photon energy. The dip is the lowest clear local minimum from 390 to 750 nm, and its place is only rough.", "r²SCAN puts the filled d bands of Ag too high, so any transitions from them begin too low, in a true metal by some tenths of an eV.", "The lowest plasmon is taken as the first energy at which ε₁ rises through zero with an ε₂ under 2, or under 5 if that zero is sharp. The strongest peak of energy loss can lie far higher. Over 8 eV ε₁ often grazes zero, so the plasmon can be many eV wide, and another zero could have counted. Its energy hasn't been tested against measurement."], "values": {"unscreened_plasma_energy_of_free_electrons_eV": 5.03, "least_unscreened_plasma_energy_over_polarisations_eV": 4.52, "polarisation_of_plasmon_and_onset": "along c", "lowest_plasmon_eV": 10.67, "interband_onset_eV": null, "reflectance_percent": {"450 nm": 60, "550 nm": 55, "633 nm": 60, "650 nm": 60}, "permittivity_at_633_nm": {"ε1": -4.9, "ε2": 17}, "dip_in_reflectance": {"wavelength_nm": 530, "reflectance_percent": 55}, "interband_ε2": {"0.5 eV": 54, "0.75 eV": 39, "1 eV": 25, "1.25 eV": 23, "1.5 eV": 18, "2 eV": 16, "3 eV": 13, "5 eV": 3.3}, "plasmonic_quality_−ε1/ε2_at_633_nm": 0.28, "colour_CIELAB": {"L*": 80, "a*": 4, "b*": -3, "C*": 5}, "sunlight_absorbed_by_an_opaque_piece_percent": 36, "daylight_through_a_10_nm_film_percent": 26, "width_of_hyperbolic_range_eV": 0.0, "absorption_of_a_small_sphere_in_water_um2_per_um3": {"400 to 700 nm": 15, "700 to 1350 nm": 6.1}, "mean_interband_ε2_from_800_to_2500_nm": 30}, "structure": {"cell": {"a": 6.564, "b": 12.453, "c": 6.537}, "sites": [["Sr", "4c", 0, 0.2484, 0.25], ["Ag", "4c", 0, 0.6369, 0.25], ["In", "4c", 0, 0.8541, 0.25], ["In", "8e", 0.2579, 0, 0]], "relaxed_in": "r²SCAN", "starting_structure": "a calculated one from the Alexandria database"}, "ground_state": {"method": "r²SCAN", "program": "dft", "energy_above_hull_meV_per_atom": 0, "magnetic_order": "none"}, "notes_on_the_results": {"notes": ["The free electrons' plasma energy is 5.03 eV (5.2 along a, 4.5 along b and 5.3 along c). The plasmon is given for light polarised along c, where the crystal conducts best. With the transitions between bands, the lowest plasmon lies at 10.67 eV, where that polarisation's ε₁ rises through zero and ε₂, with the free electrons' part, is 0.50.", "For light polarised along c, the ε₂ of the transitions between bands is already over 1 at 0.3 eV, the lowest energy that is looked at, so no onset is given. A clear window, in which it stays under 1 just above the plasmon, is looked for only where the plasmon lies under 5 eV.", "At 633 nm, by axis, ε is −11 + 16i along a, 6.9 + 18i along b and −10 + 17i along c. Depending on the polarisation, it reflects 67% along a, 48% along b and 65% along c, a contrast of 19 points.", "The absorption of a small sphere of it in water has no strong, clear peak between 0.5 and 5 eV, but rises to 152 μm² per μm³ by 5 eV. The sphere's plasmon needs ε₁ near −3.5 and a small ε₂.", "From 1.40 eV to 2.60 eV, ε₁ is negative for one polarisation and positive for another. But to count as hyperbolic it has to be larger in size than ε₂ in both, and no such range is 0.05 eV wide. Within that stretch it comes nearest at 1.61 eV, where ε is −11 + 22i along a, 6.4 + 13i along b and −9.8 + 21i along c."]}, "run_times": {"this_property": ["r²SCAN single point with independent-particle optics (10 atoms, 256 k-points, 154 bands, k·p interpolation between the k-points): 2.8 min on 4 vCPUs (AMD EPYC)."]}}